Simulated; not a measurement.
{"formula": "H4B2O4", "space_group": "P2_1/c", "property": "formation and cohesive energy", "units": {"formation energy": "eV per atom", "cohesive energy": "eV per atom"}, "notes": ["The measured volume is a single paper's, mostly at room temperature, and other papers' can differ from it by 1 or 2%.", "These energies are for 0 K, without zero-point motion, and without spin–orbit coupling unless their method names it.", "The starting structure is a measured one from the Crystallography Open Database, with 40 atoms in the primitive cell.", "A method without structure_from relaxed the crystal itself. Its time sums all of its runs on this crystal, with any search of magnetic orders. A method with structure_from starts from that ground state, whose runs its time leaves out, and so does one with relaxed_again_from, which then relaxes the crystal by its own method. Runs on elements and free atoms, which many crystals share, are mostly left out too. Machines differ, so like runs' times can differ severalfold. K-points are counted before symmetry."], "caution": "Some of these results are doubtful; see the notes after them.", "calculated": {"learned potentials": [{"method": "MACE-MPA-0 (a learned potential that was trained on PBE), at its own relaxed structure and not DFT's", "program": "UPET 0.3.1; MACE 0.3.16; ASE 3.30", "values": {"formation energy": -1.305}, "vCPU_hours": 1.5, "longest_run": "The learned potentials MACE-MPA-0, PET-MAD, PET-OMat and PET-OMATPES, relaxation in each (40 atoms): 3.4 min on 4 vCPUs (Intel Xeon)", "time_is_shared_with": ["PET-MAD", "PET-OMATPES"]}, {"method": "PET-MAD (a learned potential that was trained on r²SCAN), at its own relaxed structure and not DFT's", "program": "UPET 0.3.1; MACE 0.3.16; ASE 3.30", "values": {"formation energy": -1.426}, "vCPU_hours": 1.5, "longest_run": "The learned potentials MACE-MPA-0, PET-MAD, PET-OMat and PET-OMATPES, relaxation in each (40 atoms): 3.4 min on 4 vCPUs (Intel Xeon)", "time_is_shared_with": ["PET-OMATPES", "MACE-MPA-0"]}, {"method": "PET-OMATPES (a learned potential that was trained on r²SCAN), at its own relaxed structure and not DFT's", "program": "UPET 0.3.1; MACE 0.3.16; ASE 3.30", "values": {"formation energy": -1.406}, "vCPU_hours": 1.5, "longest_run": "The learned potentials MACE-MPA-0, PET-MAD, PET-OMat and PET-OMATPES, relaxation in each (40 atoms): 3.4 min on 4 vCPUs (Intel Xeon)", "time_is_shared_with": ["PET-MAD", "MACE-MPA-0"]}], "the local density approximation": [{"method": "LDA", "program": "our DFT code", "notes": ["Its PAW files were made for PBE, and in tests two programs' LDA formation energies typically differed by 0.01 eV per atom, and by 0.02 in oxides."], "values": {"formation energy": -1.609}, "volume_above_measured_percent": -12.1, "vCPU_hours": 0.22, "longest_run": "Our DFT code, LDA relaxation (40 atoms, 36 k-points, 13 steps): 8 s on 16 vCPUs (AMD EPYC)"}], "GGAs": [{"method": "BLYP", "program": "our DFT code", "caution": "Some of these results are doubtful; see the notes after them.", "values": {"formation energy": -1.408}, "volume_above_measured_percent": 170.5, "vCPU_hours": 0.75, "longest_run": "Our DFT code, BLYP relaxation, unconverged (40 atoms, 36 k-points, 30 steps): 28 s on 16 vCPUs (AMD EPYC)"}, {"method": "PBE", "program": "VASP 6.6.1", "caution": "Some of these results are doubtful; see the notes after them.", "values": {"formation energy": -1.373}, "volume_above_measured_percent": 27.7}, {"method": "PBE", "program": "our DFT code", "caution": "Some of these results are doubtful; see the notes after them.", "values": {"formation energy": -1.373}, "volume_above_measured_percent": 28.5, "vCPU_hours": 0.29, "longest_run": "Our DFT code, PBE relaxation (40 atoms, 36 k-points, 14 steps): 11 s on 16 vCPUs (AMD EPYC)"}, {"method": "PBEsol", "program": "our DFT code", "values": {"formation energy": -1.426}, "volume_above_measured_percent": 6.5, "vCPU_hours": 0.3, "longest_run": "Our DFT code, PBEsol relaxation (40 atoms, 16 k-points, 13 steps): 14 s on 16 vCPUs (Intel Xeon)"}, {"method": "PBEsol", "program": "VASP 6.6.1", "values": {"formation energy": -1.428}, "volume_above_measured_percent": 7.2}, {"method": "revPBE", "program": "our DFT code", "caution": "Some of these results are doubtful; see the notes after them.", "values": {"formation energy": -1.288}, "volume_above_measured_percent": 73.8, "vCPU_hours": 0.43, "longest_run": "Our DFT code, revPBE relaxation (40 atoms, 36 k-points, 28 steps): 25 s on 16 vCPUs (AMD EPYC)"}, {"method": "RPBE", "program": "our DFT code", "caution": "Some of these results are doubtful; see the notes after them.", "values": {"formation energy": -1.288}, "volume_above_measured_percent": 52.9, "vCPU_hours": 0.38, "longest_run": "Our DFT code, RPBE relaxation (40 atoms, 36 k-points, 18 steps): 27 s on 16 vCPUs (AMD EPYC)"}], "GGAs with dispersion forces": [{"method": "BEEF-vdW", "program": "VASP 6.6.1", "values": {"formation energy": -1.324}, "volume_above_measured_percent": 14.4}, {"method": "optB86b-vdW", "program": "VASP 6.6.1", "values": {"formation energy": -1.405}, "volume_above_measured_percent": -3.5}, {"method": "optB88-vdW", "program": "VASP 6.6.1", "values": {"formation energy": -1.439}, "volume_above_measured_percent": -3.1}, {"method": "PBE+D3", "program": "our DFT code", "values": {"formation energy": -1.387}, "volume_above_measured_percent": 1.6, "vCPU_hours": 0.29, "longest_run": "Our DFT code, PBE+D3 relaxation (40 atoms, 36 k-points, 11 steps): 14 s on 16 vCPUs (Intel Xeon)"}, {"method": "rev-vdW-DF2", "program": "VASP 6.6.1", "values": {"formation energy": -1.402}, "volume_above_measured_percent": -2.0}, {"method": "revPBE+D3", "program": "our DFT code", "values": {"formation energy": -1.299}, "volume_above_measured_percent": 1.6, "vCPU_hours": 0.25, "longest_run": "Our DFT code, revPBE+D3 single point with band energies (40 atoms, 36 k-points, bands at 75 k-points): 11 s on 16 vCPUs (AMD EPYC)"}, {"method": "rVV10", "program": "VASP 6.6.1", "values": {"formation energy": -1.429}, "volume_above_measured_percent": -2.4}, {"method": "vdW-DF-cx", "program": "VASP 6.6.1", "values": {"formation energy": -1.372}, "volume_above_measured_percent": -1.0}, {"method": "vdW-DF2", "program": "VASP 6.6.1", "values": {"formation energy": -1.435}, "volume_above_measured_percent": 5.4}, {"method": "vdW-DF3-opt2", "program": "VASP 6.6.1", "values": {"formation energy": -1.427}, "volume_above_measured_percent": -4.1}, {"method": "BEEF-vdW, with its ensemble's spread", "program": "VASP 6.6.1", "relaxed_again_from": "r²SCAN+rVV10", "uncertainty_of_the_calculation": {"formation energy": 0.13}, "values": {"formation energy": -1.324}}], "meta-GGAs": [{"method": "LAK", "program": "VASP 6.6.1", "values": {"formation energy": -1.437}, "volume_above_measured_percent": -3.0}, {"method": "MS2", "program": "VASP 6.6.1", "values": {"formation energy": -1.36}, "volume_above_measured_percent": 7.1}, {"method": "revTPSS", "program": "VASP 6.6.1", "notes": ["In our tests this functional took one or more elements, which it isn't run on, to energies that seem too low by over 0.1 eV per atom. A compound could do the same."], "caution": "Some of these results are doubtful; see the notes after them.", "values": {"formation energy": -1.265}, "volume_above_measured_percent": 49.0}, {"method": "r²SCAN", "program": "our DFT code", "values": {"formation energy": -1.422, "cohesive energy": 4.73}, "volume_above_measured_percent": -0.3, "vCPU_hours": 0.25, "longest_run": "Our DFT code, r²SCAN relaxation (40 atoms, 36 k-points, 11 steps): 10 s on 16 vCPUs (AMD EPYC)"}, {"method": "r²SCAN", "program": "VASP 6.6.1", "values": {"formation energy": -1.422, "cohesive energy": 4.71}, "volume_above_measured_percent": -0.2}, {"method": "r²SCAN", "program": "ABINIT 10.8.3", "notes": ["With this program's PAW files, the formation energies of some oxides, nitrides and fluorides lay 0.04 to 0.07 eV per atom from another program's in tests."], "values": {"formation energy": -1.412}, "volume_above_measured_percent": -0.6}, {"method": "r²SCAN+D3", "program": "our DFT code", "values": {"formation energy": -1.434}, "volume_above_measured_percent": -4.9, "vCPU_hours": 0.27, "longest_run": "Our DFT code, r²SCAN+D3 relaxation (40 atoms, 36 k-points, 10 steps): 13 s on 16 vCPUs (Intel Xeon)"}, {"method": "r²SCAN+D4", "program": "our DFT code", "values": {"formation energy": -1.434}, "volume_above_measured_percent": -4.3, "vCPU_hours": 0.35, "longest_run": "Our DFT code, r²SCAN+D4 single point with band energies (40 atoms, 36 k-points, bands at 89 k-points): 18 s on 16 vCPUs (Intel Xeon)"}, {"method": "r²SCAN+rVV10", "program": "our DFT code", "values": {"formation energy": -1.444, "cohesive energy": 4.78}, "volume_above_measured_percent": -6.7, "vCPU_hours": 0.25, "longest_run": "Our DFT code, r²SCAN+rVV10 relaxation (40 atoms, 120 k-points, 2 steps): 10 s on 16 vCPUs (AMD EPYC)"}, {"method": "SCAN", "program": "VASP 6.6.1", "values": {"formation energy": -1.448}, "volume_above_measured_percent": -2.3}], "hybrid functionals": [{"method": "B3LYP", "program": "our DFT code", "caution": "Some of these results are doubtful; see the notes after them.", "values": {"formation energy": -1.466}, "volume_above_measured_percent": 119.5, "vCPU_hours": 1.5, "longest_run": "Our DFT code, B3LYP relaxation (40 atoms, 8 k-points, 29 steps): 3.4 min on 16 vCPUs (AMD EPYC)"}, {"method": "HSE06", "program": "our DFT code", "caution": "Some of these results are doubtful; see the notes after them.", "values": {"formation energy": -1.416}, "volume_above_measured_percent": 22.5, "vCPU_hours": 0.6, "longest_run": "Our DFT code, HSE06 relaxation (40 atoms, 8 k-points, 13 steps): 41 s on 16 vCPUs (AMD EPYC)"}, {"method": "HSE06", "program": "VASP 6.6.1", "caution": "Some of these results are doubtful; see the notes after them.", "values": {"formation energy": -1.418}, "volume_above_measured_percent": 25.2}, {"method": "HSE06+D3", "program": "our DFT code", "values": {"formation energy": -1.425}, "volume_above_measured_percent": 1.0, "vCPU_hours": 0.55, "longest_run": "Our DFT code, HSE06+D3 relaxation (40 atoms, 8 k-points, 11 steps): 30 s on 16 vCPUs (AMD EPYC)"}, {"method": "HSEsol", "program": "our DFT code", "values": {"formation energy": -1.461}, "volume_above_measured_percent": 5.7, "vCPU_hours": 2.1, "longest_run": "Our DFT code, HSEsol relaxation (40 atoms, 8 k-points, 14 steps): 4.4 min on 16 vCPUs (AMD EPYC)"}, {"method": "PBE0", "program": "our DFT code", "caution": "Some of these results are doubtful; see the notes after them.", "values": {"formation energy": -1.415}, "volume_above_measured_percent": 22.4, "vCPU_hours": 0.71, "longest_run": "Our DFT code, PBE0 relaxation (40 atoms, 8 k-points, 13 steps): 47 s on 16 vCPUs (AMD EPYC)"}, {"method": "r²SCAN0", "program": "our DFT code", "values": {"formation energy": -1.449}, "volume_above_measured_percent": 0.4, "vCPU_hours": 0.58, "longest_run": "Our DFT code, r²SCAN0 relaxation (40 atoms, 8 k-points, 9 steps): 47 s on 16 vCPUs (Intel Xeon)"}, {"method": "r²SCANh", "program": "our DFT code", "values": {"formation energy": -1.433}, "volume_above_measured_percent": 0.1, "vCPU_hours": 0.45, "longest_run": "Our DFT code, r²SCANh relaxation (40 atoms, 8 k-points, 8 steps): 23 s on 16 vCPUs (AMD EPYC)"}], "the RPA": [{"method": "RPA", "program": "VASP 6.6.1", "structure_from": "r²SCAN+rVV10", "uncertainty_of_the_calculation": {"formation energy": 0.03, "cohesive energy": 0.05}, "notes": ["The RPA's orbitals, r²SCAN's and not PBEsol's, were chosen here partly because they matched measured energies and volumes slightly better, in tests that may have included this crystal."], "values": {"formation energy": -1.42, "cohesive energy": 4.45}}], "quantum Monte Carlo and coupled clusters": [{"method": "diffusion Monte Carlo", "program": "QMCPACK 4.4.0; Quantum ESPRESSO 7.5", "structure_from": "r²SCAN+rVV10", "uncertainty_of_the_calculation": {"cohesive energy": 0.07}, "values": {"cohesive energy": 4.72}}]}, "without_a_value": [{"methods": ["AM05 in VASP"], "why": "It gave no result. The electrons did not reach self-consistency."}, {"methods": ["r²SCAN-L in VASP"], "why": "Our set-up doesn't run it."}, {"methods": ["OFR2 in VASP"], "why": "Our set-up doesn't run it."}, {"methods": ["AFQMC on cohesion"], "why": "Our set-up doesn't run it: Its cell has over 96 electrons to be walked, which is too many for the memory that a run is given here, in the larger basis that a cohesive energy needs."}], "notes_on_the_results": {"notes_on_several_methods": [{"methods": ["BLYP", "PBE", "revPBE", "RPBE", "revTPSS", "B3LYP"], "note": "Its relaxation moved far from the starting structure, so its bonding may differ from the real crystal's."}, {"methods": ["BLYP", "PBE", "revPBE", "RPBE", "revTPSS", "B3LYP", "HSE06", "PBE0"], "note": "Its layers, chains or molecules are all but unbound in this functional, so its volume probably depends on where the relaxation stopped."}]}}